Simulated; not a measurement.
{"formula": "Gd2Cu(SeO3)4", "space_group": "P2_1/c", "property": "magnetic ground state among collinear orders", "method": {"name": "r²SCAN+U (U = 3 eV on Cu)", "program": "dft", "known_error": "It can choose the wrong order, or give one to a crystal that really has none, and on three antiferromagnets of divalent Cu in our tests, r²SCAN with a U made the strongest coupling 1.3 to 1.9 times the measured one. Its competing phases and elements may have used any of our builds. Put on one zero, their energies agreed within 0.13 meV per atom in nine of ten, but about one magnetic run in fifty ended in another state."}, "notes": ["The moments are spins alone, and a site's is that within a sphere whose radius is about 0.4 of its atom's shortest bond.", "A label such as O1 counts that element's sites, in the structure's order.", "In our tests on ten oxides and oxychlorides of divalent Cu, the gap in r²SCAN with a U missed measured ones by 0.4 eV on average, and was from 1.0 too narrow to 0.4 too wide."], "caution": "Some of these results are doubtful; see the notes after them.", "values": {"magnetic_order": "ferrimagnetic", "kind_of_order_is_decided_in_this_method": false, "net_moment_μB_per_formula_unit": 13.0, "magnetisation_T": 0.54, "site_moments_μB": {"Gd": 6.9, "Cu": -0.7, "O1": -0.06, "O2": -0.08}, "list_of_orders": [{"order": "spins opposed in none of the Cu–Cu pairs at 5.35 Å, all of the Gd–Gd pairs at 3.92 Å, 1/3 at 4.26 Å and all of the Cu–Gd pairs at 4.32 Å", "energy_meV_per_magnetic_atom": -0.1}, {"order": "the ground state's order (spins opposed in none of the Cu–Cu pairs at 5.35 Å, none of the Gd–Gd pairs at 3.92 Å, none at 4.26 Å and all of the Cu–Gd pairs at 4.32 Å)", "energy_meV_per_magnetic_atom": -0.1}, {"order": "spins opposed in none of the Cu–Cu pairs at 5.35 Å, all of the Gd–Gd pairs at 3.92 Å, 1/3 at 4.26 Å and half of the Cu–Gd pairs at 4.32 Å", "energy_meV_per_magnetic_atom": -0.1}, {"order": "parallel spins", "energy_meV_per_magnetic_atom": 0}, {"order": "spins opposed in all of the Cu–Cu pairs at 5.35 Å, all of the Gd–Gd pairs at 3.92 Å, 2/3 at 4.26 Å and all of the Cu–Gd pairs at 4.32 Å", "energy_meV_per_magnetic_atom": 0.0}]}, "structure": {"cell": {"a": 10.563, "b": 6.92, "c": 8.163, "beta": 110.38}, "sites": [["Gd", "4e", 0.417, 0.1619, 0.2641], ["Cu", "2a", 0, 0, 0], ["Se", "4e", 0.1374, 0.1652, 0.3799], ["Se", "4e", 0.3124, 0.6764, 0.364], ["O", "4e", 0.0563, 0.1189, 0.825], ["O", "4e", 0.1548, 0.1126, 0.182], ["O", "4e", 0.3025, 0.2243, 0.4731], ["O", "4e", 0.3429, 0.6139, 0.573], ["O", "4e", 0.3919, 0.5076, 0.2802], ["O", "4e", 0.4382, 0.6511, 0.9096]], "relaxed_in": "r²SCAN+U (U = 3 eV on Cu)", "starting_structure": "a measured one from the Crystallography Open Database"}, "ground_state": {"method": "r²SCAN+U", "program": "dft", "energy_above_hull_meV_per_atom": 0}, "notes_on_the_results": {"notes": ["By their coarse meshes of k-points, the list's energies can be several meV off.", "The lowest orders that were compared lie within 1 meV per magnetic atom of each other, so in this method the crystal would order only below about 10 K, if at all, unless other pairs of spins couple more strongly.", "The magnetic order is undecided, since the lowest states are too close to rank with confidence. One of them has a net moment of 1.0 μB per formula unit, and the values are for another. Spins are parallel out to 4.26 Å, and opposed in all of the Cu–Gd pairs at 4.32 Å and in none of the Cu–Cu pairs at 5.35 Å.", "This is the lowest state found from 19 collinear starts. The list's distances and energies, per Gd or Cu atom, are from rougher runs with fewer k-points, on the structure relaxed from parallel spins. With the full k-points, and relaxed only where that promised a gain, this state lies 0.1 meV per Gd or Cu atom below parallel spins. Relaxing this order promised next to no gain, so its structure is the one to which the parallel start relaxed. In the rougher runs, an opposed order at +0.6 meV per Gd or Cu atom has a gap in r²SCAN+U that is 0.19 eV wider than parallel spins'. The list leaves out further states, from −0.1 up.", "The electrons with a U may settle in several states, and this is the lowest that a search found in this cell."]}}